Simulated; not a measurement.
{"title": "Ga dissolved in β-W", "series": ["Ga in elemental metals, on the host's site", "Guests in β-W, on the host's site"], "method": "Plane-wave PAW DFT in our DFT code, in a neutral periodic cell of the ideal crystal, of fixed size, at 0 K, with no zero-point energy or spin–orbit coupling. The learned potential PET-OMat-S 1.0 proposed starting structures, and gives none of the values. r²SCAN relaxed them with quicker settings: a 2×2×2 k-mesh, a smearing of 0.2 eV, coarser grids, larger cores for a host's late metals, and plane waves that fade out around 390 eV. r²SCAN's energies are single points at those structures, on a 5×5×5 mesh (interpolated from a coarser one) with that cutoff at 390 eV and a search for lower electronic and magnetic states, and are extrapolated from a smearing of 0.1 eV to none. PBEsol, RPBE and optB86b-vdW gave single points on the coarse mesh, with spin only where r²SCAN has moments and with those structures stretched to each one's own lattice, and take r²SCAN's correction for the mesh.", "definitions": "A solution energy is that of putting one guest atom in the crystal, and is positive where that costs energy. The guest comes from orthorhombic (α) Ga. A removed host atom joins the host. A relaxation volume is by how much the defect would swell a free crystal, from the cell's pressure. The strain energy is roughly what that swelling would take off the solution energy, and hasn't been taken off. A route's highest saddle includes the making of any vacancy, and so is its activation energy in equilibrium, along its easiest direction. Routes and sites that aren't listed aren't compared, and may be lower.", "known_errors": "These solution energies haven't been checked against measurements. In metals, solutes' activation energies by vacancies were on average 6% off the measured ones, and their differences 74%. That misses our mark for the differences. In tests, a final mesh 1.6 times as dense moved 9 solution energies by 0.03 eV on average (0.9% of their size, and 0.06 eV at most). Cells of twice the size moved 15 solution energies by 0.05 eV on average (1.4% of their size, and 0.19 eV at most). VASP in our DFT code's place moved 9 solution energies by 0.01 eV on average (0.3% of their size, and 0.03 eV at most).", "host": {"name": "β-W", "structure": "A15 (the β phase)", "space_group": "Pm-3n (223)", "r²SCAN lattice constants, Å": [5.054, 5.054, 5.054], "r²SCAN bulk modulus, GPa": 314, "supercell": "128 sites, at least 14.29 Å from their images"}, "sites": {"on the W site": {"solution energy, eV": {"r²SCAN": 0.56, "PBEsol": 0.49, "RPBE": 0.68, "optB86b-vdW": 0.6}, "agreement": "r²SCAN, PBEsol, RPBE and optB86b-vdW put it from 0.49 to 0.68 eV, a spread of 34% of r²SCAN's value.", "in r²SCAN": {"guest's nearest atoms' distances, Å": {"W": [2.81, 2.81, 2.81, 2.81, 2.81, 2.81, 2.81, 2.81, 2.81, 2.81, 2.81, 2.81]}, "guest's Bader charge, e": -0.28, "guest's Bader volume, Å³": 13.7, "guest's moment, μB": 0.0, "relaxation volume, Å³": -2.8, "those distances in the perfect crystal, Å": {"W": [2.83, 2.83, 2.83, 2.83, 2.83, 2.83, 2.83, 2.83, 2.83, 2.83, 2.83, 2.83]}, "guest's distance from the site, Å": 0.0, "largest move of a host atom, Å": 0.02, "strain energy of the fixed cell, eV": 0.0, "atoms around the guest (x y z from it, Å)": "W 0.00 -2.51 1.27; W 0.00 -2.51 -1.27; W 0.00 2.51 1.27; W 0.00 2.51 -1.27; W -2.51 -1.27 0.00; W 2.51 -1.27 0.00; W -2.51 1.27 0.00; W 2.51 1.27 0.00; W 1.27 0.00 2.51; W -1.27 0.00 -2.51; W 1.27 0.00 -2.51; W -1.27 0.00 2.51", "each Wyckoff site's energy over the lowest, with the quicker settings, eV": [["2a", 0.0], ["6c", 0.42]]}}}, "compared": {"each route's highest saddle over the guest on its lowest site, eV": {"by vacancies": {"r²SCAN": 6.53, "PBEsol": 6.35, "RPBE": 5.99, "optB86b-vdW": 6.12}}}, "run_times": ["r²SCAN relaxation of the perfect supercell, in our DFT code (128 atoms): 149 s on 16 vCPUs (AMD EPYC).", "r²SCAN single points at the full cutoff, on the fine mesh with a search for lower electronic states, and on the coarse mesh, in our DFT code (128 atoms): 1,585 s on 16 vCPUs (AMD EPYC).", "single points in PBEsol, RPBE, optB86b-vdW, in our DFT code (128 atoms): 244 s on 8 vCPUs (AMD EPYC).", "relaxations of a reference crystal or molecule in each functional, in our DFT code, 6 runs (1 to 8 atoms): 4 to 217 s each on 8 vCPUs (AMD EPYC, Intel Xeon).", "a search for single sites' forms with the learned potential PET-OMat-S 1.0, which only proposes structures (128 atoms): 80 s on 4 vCPUs (AMD EPYC).", "r²SCAN relaxations of one site, in our DFT code (128 atoms): 541 s on 8 vCPUs (AMD EPYC 9755).", "r²SCAN single points at the full cutoff, on the fine mesh with a search for lower electronic states, and on the coarse mesh, in our DFT code (128 atoms): 51 s on one H100.", "single points in PBEsol, RPBE, optB86b-vdW, in our DFT code (128 atoms): 11 s on one H100."]}